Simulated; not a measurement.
{"formula": "Li3SrVN3", "space_group": "R-3", "property": "relaxed structure and formation energy", "method": {"name": "r²SCAN", "program": "dft", "known_error": "On compounds other than oxides and halides in our tests, it missed measured formation enthalpies by 0.06 eV per atom and volumes by 1.6% on average. Its competing phases and elements may have used any of our builds. Put on one zero, their energies agreed within 0.13 meV per atom in nine of ten, but about one magnetic run in fifty ended in another state."}, "notes": ["A learned potential took the relaxation's first steps, and DFT finished it. No distortion of lower symmetry was looked for, except any that an order of spins or orbitals brings, so the crystal may be unstable against one.", "The hull is built from a list of measured and predicted phases of these elements, in the same method. Most of those were relaxed by a learned potential and then loosely by DFT, which in a few left the potential's cell as it was.", "In our tests the cohesive energies of 22 transition metals missed by 0.4 eV per atom on average, and a compound carries its elements' errors in proportion.", "The formation energy is relative to bcc Li, fcc Sr (ferromagnetic in r²SCAN, unlike the real metal; the moments lower that metal by about 8 meV per Sr atom), bcc V and N₂ molecules.", "Our list of phases has no other structure of this formula, so none was compared.", "The gap in r²SCAN is typically 20 to 30% too narrow, by our tests."], "values": {"formation_energy_eV_per_atom": -1.018, "energy_above_hull_meV_per_atom": 16, "cohesive_energy_eV_per_atom": 4.21, "band_gap_eV": 2.52, "gap_is_direct": false, "least_direct_gap_eV": 2.59, "density_g_per_cm3": 3.47, "volume_Å3_per_atom": 12.04, "magnetic_order": "none", "dimensions_of_bonding": 3, "is_polar": false, "nearest_neighbours_Å": {"V–N": 1.78, "Li–N": 2.05, "Sr–N": 2.65}, "neighbours": {"Li": "4 N at 2.05 to 2.28 Å [LiN₄, with angles of 86 to 122°]", "Sr": "6 N (3 at 2.65 and 3 at 2.82 Å) [SrN₆ octahedron, angles 81 to 103°]", "V": "3 N at 1.78 Å, 3 Li at 2.57 Å and 1 V at 2.67 Å", "N": "1 V at 1.78 Å, 4 Li at 2.05 to 2.28 Å and 2 Sr at 2.65 and 2.82 Å"}, "shortest_distances_of_other_pairs_Å": {"Li–Li": 2.38, "Li–Sr": 3.12, "Sr–Sr": 3.41, "Sr–V": 3.61}, "lowest_mixture_of_other_formulas": [{"formula": "Li7VN4", "space_group": "Pa-3", "share_of_atoms": 0.643, "formation_energy_eV_per_atom": -0.921}, {"formula": "Sr2VN3", "space_group": "C2/c", "share_of_atoms": 0.3, "formation_energy_eV_per_atom": -1.355, "structure_is_from": "the Materials Project"}, {"formula": "V2N", "space_group": "P-31m", "share_of_atoms": 0.032, "formation_energy_eV_per_atom": -1.094, "structure_is_from": "the Materials Project"}, {"formula": "Sr", "share_of_atoms": 0.025}], "energy_above_that_mixture_meV_per_atom": 16}, "structure": {"cell": {"a": 5.889, "c": 19.245}, "sites": [["Li", "18f", 0.0288, 0.3997, 0.3683], ["Sr", "6c", 0, 0, 0.1606], ["V", "6c", 0, 0, 0.4306], ["N", "18f", 0.0041, 0.2952, 0.5916]], "relaxed_in": "r²SCAN", "before_relaxation": {"source": "a calculated one from the Open Quantum Materials Database", "space_group": "R-3", "cell": {"a": 5.884, "c": 19.158}, "sites": [["Li", "18f", 0.0255, 0.3963, 0.3685], ["Sr", "6c", 0, 0, 0.162], ["V", "6c", 0, 0, 0.4311], ["N", "18f", 0.0051, 0.2984, 0.5915]]}}, "notes_on_the_results": {"notes": ["Through its 4 N, Li shares edges with 3 Li, 2 Sr and 1 V, and corners with 6 Li (Li–N–Li 90 to 127°), 4 Sr and 2 V. Through its 6 N, Sr shares edges with 6 Li and 3 Sr, and corners with 12 Li and 6 V. Through its 3 N, V shares edges with 3 Li, and corners with 6 Li and 6 Sr.", "No moments survive from a start with parallel spins.", "The band gap is indirect, from the zone-boundary point k = (0.5, 0, 0.5) to Γ. The least direct gap lies at the zone-boundary point k = (0, 0.5, 1). Here k is in the reciprocal axes of the conventional cell."]}, "run_times": {"relaxation_and_ground_state": ["The learned potential PET-OMat, first guess at the structure, which DFT may not use (16 atoms): 8 s on 4 vCPUs (AMD EPYC).", "r²SCAN single point, 2 runs (16 atoms): 14 s (4×4×4 k-mesh, spin-polarised) and 22 s (200 k-points) on 4 vCPUs (Intel Xeon).", "r²SCAN relaxation (16 atoms, 4×4×4 k-mesh, 6 steps): 8 s on 16 vCPUs (Intel Xeon).", "r²SCAN single point with band energies (16 atoms, 4×4×4 k-mesh, bands at 68 k-points): 9 s on 16 vCPUs (Intel Xeon).", "r²SCAN single point with band energies (16 atoms, 4×4×4 k-mesh, bands at 49 k-points): 15 s on 4 vCPUs (Intel Xeon).", "Together these used 8.5 vCPU-minutes."]}}